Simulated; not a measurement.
{"formula": "C8H11BO4", "space_group": "P-1", "property": "spin–orbit splittings at the band edges", "method": {"name": "r²SCAN with spin–orbit coupling", "program": "dft", "known_error": "In our tests on 11 semiconductors with no atom heavier than tellurium, r²SCAN's split-off energies were typically 5% under the measured ones (in Carrier and Wei, arXiv:cond-mat/0403409), while its gaps are usually too narrow, and its spin splittings have had only one test against measurement (Sakano et al., arXiv:1205.3005)."}, "notes": ["The bands, and so the gap, were made self-consistent with spin–orbit coupling, with no atom moved.", "The crystal has an inversion, which with time reversal keeps every level twofold, so no band's spins are split.", "Coordinates of k are in the reciprocal axes of the conventional cell.", "The remaining notes are on the crystal's structure and ground state.", "In a crystal of molecules, the gap in r²SCAN+rVV10 was typically 35 to 45% narrower than by G₀W₀ in our tests."], "values": {"r²SCAN_gap_without_the_coupling_eV": 3.76, "r²SCAN_gap_with_the_coupling_eV": 3.76, "valence_top_at": "near k = (−0.06, 0.21, 0.35)", "conduction_bottom_at": "near k = (−0.04, 0.21, 0.42)", "valence_spin_splitting_meV": 0, "valence_spin_splitting_coefficient_α_eV_Å": 0, "conduction_spin_splitting_meV": 0, "conduction_spin_splitting_coefficient_α_eV_Å": 0}, "structure": {"cell": {"a": 6.865, "b": 7.718, "c": 7.879, "alpha": 95.98, "beta": 93.64, "gamma": 95.6}, "sites": [["C", "2i", 0.0113, 0.3324, 0.3313], ["C", "2i", 0.0618, 0.6266, 0.8271], ["C", "2i", 0.1181, 0.772, 0.5796], ["C", "2i", 0.1767, 0.9071, 0.3255], ["C", "2i", 0.2504, 0.6825, 0.8988], ["C", "2i", 0.3076, 0.8309, 0.6469], ["C", "2i", 0.3599, 0.2055, 0.9845], ["C", "2i", 0.3736, 0.7856, 0.8064], ["H", "2i", 0.0368, 0.4538, 0.1042], ["H", "2i", 0.0933, 0.9222, 0.207], ["H", "2i", 0.2261, 0.0361, 0.3928], ["H", "2i", 0.2097, 0.2967, 0.6089], ["H", "2i", 0.2091, 0.1446, 0.967], ["H", "2i", 0.3015, 0.8345, 0.2974], ["H", "2i", 0.2985, 0.6463, 0.0226], ["H", "2i", 0.3616, 0.3478, 0.9963], ["H", "2i", 0.4091, 0.9082, 0.5784], ["H", "2i", 0.4403, 0.16, 0.8761], ["H", "2i", 0.4657, 0.5492, 0.3539], ["B", "2i", 0.2255, 0.4032, 0.3975], ["O", "2i", 0.0464, 0.8102, 0.4238], ["O", "2i", 0.3089, 0.3605, 0.5502], ["O", "2i", 0.3335, 0.5075, 0.302], ["O", "2i", 0.4398, 0.1503, 0.1391]], "relaxed_in": "r²SCAN+rVV10", "starting_structure": "a measured one from the Crystallography Open Database"}, "ground_state": {"method": "r²SCAN+rVV10", "program": "dft", "energy_above_hull_meV_per_atom": 208, "magnetic_order": "none"}, "notes_on_the_results": {"notes": ["Without the coupling, neither edge is a threefold level that lies clear of the other bands, so no split-off energy is given.", "The remaining notes are on the crystal's structure and ground state.", "Its volume ends 6% smaller than in the measured structure from which it began. The calculation leaves out thermal and zero-point expansion."]}, "run_times": {"this_property": ["r²SCAN single point, 2 runs (48 atoms): 7 s (24 k-points) and 16 s (112 k-points) on 16 vCPUs.", "r²SCAN single point with band energies, 3 runs (48 atoms, 24 k-points): from 9 s (bands at 15 k-points) to 45 s (bands at 105 k-points) on 16 vCPUs (Intel Xeon), summing to 69 s.", "r²SCAN+SOC single point with band energies (48 atoms, 24 k-points, with a search for the band edges over many further k-points): 23 s on 16 vCPUs (Intel Xeon).", "Together these used 31 vCPU-minutes."]}}